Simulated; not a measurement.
{"formula": "Mn2SnS4", "space_group": "Cmmm", "property": "electric field gradients and quadrupole couplings", "method": {"name": "r²SCAN", "program": "dft", "known_error": "In our tests on 74 crystals, none a known magnet or with a U, 83 quadrupole couplings lay typically 10% from the measured ones, but small ones can be far off, and in four salts with nearly degenerate d orbitals Fe's Mössbauer splittings were mostly 1.6 to 3 times too large."}, "notes": ["The gradients are for atoms at rest. Vzz is the tensor's principal value of largest size. A coupling is the size of eQVzz/h, for the isotope's tabulated quadrupole moment Q (Stone, IAEA, INDC(NDS)-0833, 2021). A site's number counts its element's sites in the structure's order.", "Spin–orbit coupling is left out, which can move the gradients at and beside Sn. In our tests it moved some heavy elements' by next to nothing, and Bi's in Bi₂Se₃ by over half.", "The gradients are those of the magnetic state, whose order, uneven filling of the orbitals or slight distortion can give a site a gradient or an asymmetry that the structure's symmetry forbids. Where it makes a site's atoms differ, the largest is given. An NQR line leaves out the hyperfine field of that order, which would split it.", "The remaining notes are on the crystal's structure and ground state.", "r²SCAN can choose the wrong magnetic order, or give one to a crystal that really has none."], "caution": "The crystal's structure or ground state is in some doubt; see the notes after the results.", "values": {"sites": {"Mn": {"Vzz_1e21_V_per_m2": -0.27, "asymmetry": 0.58, "Vzz_axis": "at 46° to its shortest bond (to S)", "isotope": "55Mn", "quadrupole_coupling_size_MHz": 2.18, "highest_NQR_line_MHz": 0.617}, "Sn": {"Vzz_1e21_V_per_m2": 1.03, "asymmetry": 0.5}, "S1": {"Vzz_1e21_V_per_m2": 4.45, "asymmetry": 0.73, "isotope": "33S", "quadrupole_coupling_size_MHz": 7.46, "highest_NQR_line_MHz": 4.05}, "S2": {"Vzz_1e21_V_per_m2": 3.82, "asymmetry": 0.0, "isotope": "33S", "quadrupole_coupling_size_MHz": 6.42, "highest_NQR_line_MHz": 3.21}}}, "structure": {"cell": {"a": 7.362, "b": 10.432, "c": 3.666}, "sites": [["Mn", "4e", 0.25, 0.25, 0], ["Sn", "2c", 0.5, 0, 0.5], ["S", "4g", 0.2564, 0, 0], ["S", "4j", 0, 0.2559, 0.5]], "relaxed_in": "r²SCAN", "starting_structure": "a calculated one from the Materials Project"}, "ground_state": {"method": "r²SCAN", "program": "dft", "energy_above_hull_meV_per_atom": 19, "magnetic_order": "antiferromagnetic"}, "notes_on_the_results": {"notes": ["By Löwdin's projections, Mn's d orbitals hold 5.35 electrons, and dxy + dx²−y² − (dxz + dyz)/2 − dz² is −0.01, with z along the axis of Vzz. These counts move charge from anions to cations, so they compare only between sites with like neighbours, and to about 0.03 electron. A positive imbalance makes Vzz more positive, but uneven p orbitals, which aren't counted, often outweigh it.", "The remaining notes are on the crystal's structure and ground state.", "Without a U, the gap in r²SCAN of a compound with moments on an open d shell can be several times too narrow."]}, "run_times": {"this_property": ["r²SCAN single point with electric field gradients (7 atoms, 250 k-points, spin-polarised): 19 s on 4 vCPUs (AMD EPYC).", "r²SCAN single point (7 atoms, 250 k-points, spin-polarised): 24 s on 4 vCPUs (AMD EPYC).", "Together these used 2.9 vCPU-minutes."]}}